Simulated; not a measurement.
{"formula": "Cu2MgMn3O8", "space_group": "P4_332", "property": "surface energy and band edges", "of": {"face": "(1 1 1)", "terminations": ["MgMn3, with 3 Cu at 0.56 Å beneath it as cut", "3 Cu, with Cu at 0.13 Å beneath it as cut"]}, "method": {"name": "r²SCAN on a slab", "program": "dft"}, "notes": ["The cut breaks 7.6 Mn–O (1.90 to 1.95 Å), 6.8 Cu–O (1.98 to 2.01 Å) and 2.5 Mg–O (2.07 Å) bonds per nm², for the two new faces together.", "The slab's two sides differ, so its energy and stress are their means, and any pair of numbers is in the order of the terminations.", "The slab is bare and stoichiometric. A learned potential (PET-OMat) chose its cut and starting positions, from which r²SCAN relaxed it, with its middle held.", "The remaining notes are on the crystal's structure and ground state.", "r²SCAN can choose the wrong magnetic order, or give one to a crystal that really has none."], "caution": "Some of these results are doubtful; see the notes after them.", "structure": {"cell": {"a": 8.253}, "sites": [["Cu", "8c", 0.5067, 0.5067, 0.5067], ["Mg", "4a", 0.125, 0.125, 0.125], ["Mn", "12d", 0.125, 0.6197, 0.6303], ["O", "8c", 0.3661, 0.3661, 0.3661], ["O", "24e", 0.0993, 0.8758, 0.107]], "relaxed_in": "r²SCAN", "starting_structure": "a calculated one from the Materials Project", "slab": {"atoms": 280, "thickness_A": 23.8, "surface_cell": {"a": 11.67, "b": 11.67, "gamma": 60.0}}}, "values": {"mean_surface_energy_J_per_m2": null, "ionisation_energy_eV": null, "electron_affinity_eV": null}, "ground_state": {"method": "r²SCAN", "program": "dft", "energy_above_hull_meV_per_atom": 0, "magnetic_order": "ferromagnetic"}, "notes_on_the_results": {"notes": ["Those differ slightly, which adds to the error of any difference between the runs, and can by itself fail a check.", "The slab, or the cell that it's set against, may not have kept the crystal's state of spins and orbitals, since the slab has under a quarter of that cell's gap. So its figures are unreliable, and none is given as a value.", "In r²SCAN+U (U = 1.7 eV on Mn) the crystal has a gap of 0.17 eV. Here it's relaxed and cut without the U, which our slabs keep only for closed shells, or for magnets with a clear gap. The slab's d or f electrons may still have settled in other orbitals than the crystal's, which isn't checked directly.", "The remaining notes are on the crystal's structure and ground state.", "Without a U, the gap in r²SCAN of a compound with moments on an open d shell can be several times too narrow."], "on_the_method": {"known_error": "None applies, since it gives no value."}}, "run_times": {"this_property": ["The learned potential PET-OMat, first guess at the structure, which DFT may not use (56 atoms): 18 s on 4 vCPUs (AMD EPYC).", "The learned potential PET-OMat, screening and relaxations of candidate slabs, 6 runs: from 8 s (at most 96 atoms) to 7.1 min (at most 198 atoms, 4 faces) on 16 vCPUs (AMD EPYC), summing to 17 min.", "r²SCAN relaxation in a fixed cell, 7 runs (spin-polarised, cell with vacuum): from 3.3 min (112 atoms, 9 k-points, 9 steps) to 27 min (112 atoms, 20 k-points, 8 steps) on 16 vCPUs, summing to 55 min.", "r²SCAN relaxation in a fixed cell, 3 runs (spin-polarised, cell with vacuum): from 13 min (280 atoms, 16 k-points, 5 steps) to 22 min (168 atoms, 20 k-points, 7 steps) on 32 vCPUs (Intel Xeon), summing to 54 min.", "r²SCAN single point, 17 runs (spin-polarised): from 40 s (56 atoms, 72 k-points) to 16 min (280 atoms, 9 k-points, cell with vacuum) on 16 vCPUs, summing to 1.7 h.", "r²SCAN single point, 6 runs (spin-polarised, cell with vacuum): from 8.9 min (280 atoms, 25 k-points) to 34 min (168 atoms, 35 k-points) on 32 vCPUs, summing to 2.4 h.", "r²SCAN single point with band energies, 3 runs (spin-polarised): from 15 s (56 atoms, 32 k-points, bands at 1 k-point) to 13 min (168 atoms, 16 k-points, bands at 16 k-points, cell with vacuum) on 16 vCPUs (AMD EPYC), summing to 14 min.", "r²SCAN single point with band energies (280 atoms, 25 k-points, bands at 6 k-points, spin-polarised, cell with vacuum): 12 min on 32 vCPUs (AMD EPYC).", "HSE06 single point with band energies, 2 runs (56 atoms, 2×2×2 k-mesh, bands at 2 k-points, spin-polarised): 63 s to 2.2 min each on 32 vCPUs.", "PBEsol+U single point, 6 runs (56 atoms, 4 k-points, spin-polarised): 10 to 41 s each on 4 vCPUs, summing to 2.4 min.", "PBEsol+U search for the lowest filling of the orbitals (56 atoms, 4 k-points, spin-polarised, light settings): 16 s on 4 vCPUs (AMD EPYC).", "HSE06 single point (112 atoms, 4 k-points, spin-polarised, cell with vacuum): 15 min on 16 vCPUs (Intel Xeon).", "HSE06 single point (112 atoms, 6 k-points, spin-polarised, cell with vacuum): 14 min on 32 vCPUs (AMD EPYC).", "r²SCAN relaxation in a fixed cell (168 atoms, 4 k-points, spin-polarised, cell with vacuum, 6 steps): 38 min on 16 vCPUs (AMD EPYC).", "Together these used 187 vCPU-hours.", "These runs were for 5 cuts of its faces together."]}}